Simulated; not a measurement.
{"property": "XPS core-level shifts at a defect", "host": "β-Ga₂O₃", "formula": "Ga2O3", "space_group": "C2/m", "defect": "Sn on a site of Ga next to an interstitial O", "symbol": "Sn_Ga–O_i(-1)", "charge": -1, "series": ["Core-level shifts of Sn in β-Ga₂O₃", "Core-level shifts of the host's atoms around a guest on a site of Ga next to an interstitial O in β-Ga₂O₃"], "method": "Every value is calculated by DFT, and not measured, in the plane-wave PAW program VASP 6.6.1. The cell has 170 sites, on a lattice from r²SCAN in our DFT code, with one mean-value k-point, a cutoff of 410 eV, a finer grid for the density than usual and the PAW files Ga_d_GW, O and Sn_d. The start is the lowest state of this charge in an earlier search of many sites, shapes and spins, in r²SCAN and HSE06. Its relaxation is in the meta-GGA r²SCAN, as a closed shell. That state's bonds, charges and core levels are used to choose at most three atoms, within 5.5 Å of the defect. On that structure, r²SCAN, the screened hybrid HSE06 and the GGA PBEsol give each one's binding energy as the difference of two total energies (ΔSCF), without and with a whole core hole. Its electron leaves the cell, the valence electrons relax, and the atoms and the other core electrons are held. The hole has no spin, and there is no spin–orbit coupling. Such an energy holds a constant of the PAW file, so only its shift is given, from a reference in the same supercell. Our own code aligns each cell with the perfect one by its far atoms' core levels, and takes out the potential of a charged defect's images, as Kumagai and Oba's point charges (Phys. Rev. B 89, 195205) in the crystal's calculated static permittivity. Bader charges are from critic2, with the smooth valence density summed in the whole density's basins, so they can differ from all-electron ones. The warm-ups start from neutral atoms' density, which in a charged cell draws a harmless warning from VASP's mixer (BRMIX).", "definitions": "A positive shift is to a higher binding energy. It's that between two peaks of one sample, with one Fermi level, in the limit of few defects. A defect that moves the Fermi level also moves all the peaks together, which isn't counted. A charged defect's own potential is counted, with no screening by free carriers or by a nearby defect of the other sign. The initial-state part is from the Kohn–Sham core level in the ground state, and the screening part is the rest, which is negative where the electrons screen the hole better than at the reference. The final state is the one that an SCF with a closed shell reached, and there are no satellites, widths or intensities. Few atoms lie beside a dilute defect, so a shift doesn't show that its peak could be seen. A small v is a vacancy.", "lab_check": "This method missed its lab check, whose mark was a mean miss of 25%. On 36 shifts of a host's atom with one or two known bonds changed, r²SCAN's mean miss was 0.63 eV, or 56% of the measured shifts' mean size (59% in HSE06 and 52% in PBEsol). Of the 34 that were measured at 0.3 eV or more, it gave 33 the right sign and 1 almost no shift, but it gave the smaller shift of Si–H in silicon the wrong sign. All are lines of O, C, Si, Ge or As, so no metal's line was checked, and none was measured at a lone defect in a bulk crystal. They are of the same bond at a surface, at an interface or in a film, where its strain, screening and charge differ. Our shift was too large in 13 of the 14 where our defect was charged (mostly O–H), and too small in 15 of the 22 where it was neutral. On 6 shifts between two forms of a guest, mostly in heavily doped or implanted samples, r²SCAN's mean miss was 2.55 eV (89%), with every sign right. Most of that miss is from two shifts in SiO₂ between forms of opposite charge, which it made about 2.5 times too large.", "known_error": "In our tests in r²SCAN, a cell about twice as large moved 35 shifts at 16 charged defects by a mean 0.02 eV (1.5% of their mean size) and at most 0.08, and 12 shifts at 6 neutral ones by a mean 0.04 eV (6%) and at most 0.15, at a deep defect in silicon. A cutoff of 600 eV with harder PAW files for the light elements moved 20 shifts by a mean 0.01 eV (0.7%). Like atoms' core levels in the perfect cells differ by up to 0.04 eV, and mostly by under 0.01, so a shift of under 0.1 eV means little. Searching 61 defects again, with three times the random moves, found a lower state at 7 of their 183 stable charges (4%).", "lines": [{"line": "Sn 3d", "atom": "Sn3", "which": "the defect's own Sn", "neighbours_in_r²SCAN": "7 O at 2.06 to 2.21 Å", "Bader_charge_in_r²SCAN_e": 2.55, "against": "the line of Sn_Ga(+1) in the same crystal", "shift_eV": {"r²SCAN": -0.94, "HSE06": -0.95, "PBEsol": -0.95}, "agreement_between_methods": "The three methods agree on the sign. They span 0.01 eV, or 1% of their mean size.", "parts_in_r²SCAN_eV": {"initial_state": -0.87, "screening": -0.07}, "alignment_and_images_included_in_r²SCAN_eV": -0.53, "reference_sites_in_r²SCAN": [{"neighbours": "6 O at 2.02 to 2.10 Å", "Bader_charge_e": 2.56}]}, {"line": "O 1s", "atom": "O2", "which": "part of the defect itself, on no site of O's own or sharing one", "neighbours_in_r²SCAN": "2 Ga at 1.95 to 2.00 Å, 1 Sn at 2.07 Å and 3 O at 2.36 to 2.54 Å", "Bader_charge_in_r²SCAN_e": -1.31, "against": "the mean line of O's sites in the perfect crystal", "shift_eV": {"r²SCAN": -1.71, "HSE06": -1.72, "PBEsol": -1.64}, "agreement_between_methods": "The three methods agree on the sign. They span 0.08 eV, or 5% of their mean size.", "parts_in_r²SCAN_eV": {"initial_state": -1.45, "screening": -0.26}, "alignment_and_images_included_in_r²SCAN_eV": -0.14, "reference_sites_in_r²SCAN": [{"share": 0.33, "neighbours": "4 Ga at 1.87 to 2.08 Å", "Bader_charge_e": -1.31, "shift_from_the_mean_eV": 0.1}, {"share": 0.33, "neighbours": "3 Ga at 1.84 to 1.94 Å", "Bader_charge_e": -1.3, "shift_from_the_mean_eV": 0.12}, {"share": 0.33, "neighbours": "3 Ga at 1.84 to 1.94 Å", "Bader_charge_e": -1.3, "shift_from_the_mean_eV": -0.22}]}, {"line": "Ga 2p", "atom": "Ga6", "which": "the Ga whose bonds the defect changes most, or one of several such, which is on or near a site of its own, 2.0 Å from the nearest part of the defect", "neighbours_in_r²SCAN": "5 O at 1.86 to 1.96 Å", "Bader_charge_in_r²SCAN_e": 1.95, "against": "the line of Ga on the same kind of site in the perfect crystal", "shift_eV": {"r²SCAN": -0.68, "HSE06": -0.68, "PBEsol": -0.68}, "shift_from_the_mean_line_of_all_its_sites_eV": {"r²SCAN": -0.64, "HSE06": -0.64, "PBEsol": -0.61}, "agreement_between_methods": "The three methods agree on the sign. They span 0.00 eV, or 0% of their mean size.", "parts_in_r²SCAN_eV": {"initial_state": -0.66, "screening": -0.02}, "alignment_and_images_included_in_r²SCAN_eV": -0.13, "reference_sites_in_r²SCAN": [{"is_this_atom's": true, "share": 0.5, "neighbours": "4 O at 1.84 to 1.87 Å", "Bader_charge_e": 1.91, "shift_from_the_mean_eV": 0.04}, {"share": 0.5, "neighbours": "6 O at 1.94 to 2.08 Å", "Bader_charge_e": 2.0, "shift_from_the_mean_eV": -0.04}]}], "structure_in_r²SCAN": {"shape": "One O lies between the sites, with 3 Ga at 1.89 to 2.11 Å, 1 Sn at 2.10 Å and 2 O at 2.36 Å. One O lies between the sites, with 2 Ga at 1.95 to 2.00 Å, 1 Sn at 2.07 Å and 3 O at 2.36 to 2.54 Å. One Sn lies on a 6-fold site of Ga, with 7 O at 2.06 to 2.21 Å. A 3-fold site of O is empty, 1.02 Å from the O, 1.41 Å from the O and 1.85 Å from the Sn. The empty site of O is of kind 3 of 3, which has 3 Ga at 1.84 to 1.94 Å in the perfect crystal. The site of Ga that holds Sn is of kind 2 of 2, which has 6 O at 1.94 to 2.07 Å in the perfect crystal.", "largest_force_eV_per_Å": 0.03, "triplet_above_the_closed_shell_at_this_structure_and_k_point_eV": 3.09, "nearest_and_most_shifted_atoms": {"columns": "atom, x, y and z (Å from the defect's middle), Bader charge (e), and initial-state shift (eV; Ga 2p, O 1s and Sn 3d) from its own site in the perfect crystal, or for one of the defect's own atoms from its reference", "rows": ["O1 -0.917 0.784 -0.091 -1.29 -0.88", "O2 1.092 -0.357 -0.591 -1.31 -1.45", "Sn3 -0.244 -0.954 0.875 +2.55 -0.87", "Ga4 -0.219 0.492 -1.832 +1.95 -0.48", "Ga5 -0.445 2.204 1.057 +1.97 -0.22", "Ga6 2.787 -0.940 0.190 +1.95 -0.66", "O7 -2.295 -1.090 0.755 -1.30 -0.37", "O8 0.008 -2.702 -0.196 -1.30 -0.20", "O9 1.656 -1.043 1.791 -1.31 -0.38", "Ga10 -2.980 0.619 0.346 +1.94 -0.41", "O11 -0.459 0.534 2.451 -1.32 -0.10", "O12 -0.455 -2.547 2.392 -1.31 -0.15", "O13 -2.395 2.280 0.973 -1.30 -0.83", "O14 3.195 -1.040 -1.624 -1.29 -0.83", "O15 -1.310 2.016 -2.348 -1.30 -0.59", "O16 1.512 2.028 1.617 -1.31 -0.19", "O17 4.831 0.633 -2.424 -1.30 -0.57", "O18 4.861 -2.653 -2.459 -1.30 -0.61"]}, "references": {"Sn_Ga(+1)": "One Sn lies on a 6-fold site of Ga, with 6 O at 2.02 to 2.10 Å. The site of Ga that holds Sn is of kind 2 of 2, which has 6 O at 1.94 to 2.07 Å in the perfect crystal."}, "primitive_cell_Å": ["0.0000 3.0398 0.0000", "-1.3888 0.0000 5.6410", "6.1283 -1.5199 0.0022"], "supercell_matrix": [[-2, -2, -1], [-4, 1, 0], [1, -1, -2]], "nearest_image_Å": 12.6}, "run_times": ["r²SCAN relaxation in VASP, with core levels and a triplet's single point, 2 runs (170 to 171 atoms): 1,281 to 1,943 s each on 16 vCPUs (AMD EPYC).", "r²SCAN relaxation of the perfect cell in VASP, with core levels (170 atoms): 1,010 s on 16 vCPUs (AMD EPYC).", "r²SCAN single point in VASP, and its Bader charges in critic2, 3 runs (170 to 171 atoms): 614 to 870 s each on 16 vCPUs (AMD EPYC).", "r²SCAN single points without a core hole and with each, in VASP, from a semilocal warm-up, 4 runs (170 to 171 atoms): 1,402 to 2,672 s each on 16 vCPUs (AMD EPYC).", "HSE06 single point without a core hole, in VASP, from a semilocal warm-up, 3 runs (170 to 171 atoms): 2,408 to 3,447 s each on 16 vCPUs (AMD EPYC, Intel Xeon).", "HSE06 single point with a core hole, in VASP, from a semilocal warm-up, 9 runs (170 to 171 atoms): 2,048 to 4,956 s each on 16 vCPUs (AMD EPYC, Intel Xeon).", "PBEsol single points without a core hole and with each, in VASP, from a semilocal warm-up, 4 runs (170 to 171 atoms): 679 to 1,046 s each on 16 vCPUs (AMD EPYC).", "PBEsol single point without a core hole, in VASP, from a semilocal warm-up (170 atoms): 371 s on 16 vCPUs (AMD EPYC)."]}